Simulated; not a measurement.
{"formula": "Bi3B5O12", "space_group": "Pnma", "property": "point defect", "of": {"defect": "F on O's site", "site": ["O", "4c", 0.3399, 0.25, 0.1476]}, "method": {"name": "r²SCAN+rVV10 supercell at one k-point, searched from several starting structures in PBEsol, corrected for its size, and set against HSE06's band edges", "program": "VASP 6.6.1, with our DFT code for the band edges and the permittivity, and pydefect 0.10.1 for the correction"}, "notes": ["Only the nearest neighbours are listed, so longer bonds may be left out. In such a compound of Bi, HSE06's gap may be too wide as well as too narrow, and the levels' depths err with it. The edges' error also passes into the formation energies of charged states, and of those with a shallow or localised carrier.", "The remaining notes are on the crystal's structure and ground state.", "Without spin–orbit coupling, a wide gap in r²SCAN+rVV10 of an oxide of Bi is typically within about 10% of the measured edge of absorption.", "With spin–orbit coupling a gap in r²SCAN+rVV10 is usually too narrow, so it needn't be nearer the real one than the gap without."], "caution": "Some of these results are doubtful; see the notes after them.", "values": {"host_band_gap_eV": 4.7, "stable_charges": [1, 0, -1], "transition_levels": [{"charges": "+1/0", "above_valence_band_eV": 3.5, "below_conduction_band_eV": 1.2, "kind": "electron localised at the defect"}, {"charges": "0/-1", "above_valence_band_eV": null, "below_conduction_band_eV": null}], "formation_energy_with_fermi_level_at_valence_band_top_eV": {"+1": -2.14, "0": 1.36, "-1": 5.64}, "formation_energy_with_fermi_level_in_mid_gap_eV": 0.21, "growth_for_these_energies": {"favours_the_defect": "most", "chemical_potentials_from_elements_at_0_K_eV": {"F": -3.68, "O": -2.35}, "in_equilibrium_with": ["the phases into which the crystal would decompose, in its place", "elemental Bi", "solid BiB₃O₆ from the Materials Project", "solid Bi₄B₆O₁₅ from the Materials Project", "solid BiOF from the Materials Project"]}, "unpaired_electrons": {"+1": 0, "0": 1, "-1": 0}, "capture_of_a_carrier": {"charge_before": 0, "captures": "hole", "zero_phonon_line_eV": 3.5, "relaxation_energy_eV": 1.54, "mean_phonon_energy_meV": 50, "huang_rhys_factor": null, "classical_barrier_to_nonradiative_capture_eV": 0.62, "emission_peak_if_radiative_eV": 1.96, "emission_width_at_300_K_eV": 0.76}}, "structure": {"cell": {"a": 6.524, "b": 7.714, "c": 18.446}, "sites": [["Bi", "4c", 0.0374, 0.25, 0.1857], ["Bi", "8d", 0.0136, 0.5149, 0.5968], ["B", "4c", 0.2043, 0.25, 0.9888], ["B", "4c", 0.3315, 0.25, 0.4812], ["B", "4c", 0.4352, 0.25, 0.6109], ["B", "8d", 0.1285, 0.5954, 0.2313], ["O", "4c", 0.0291, 0.25, 0.0405], ["O", "4c", 0.1378, 0.25, 0.9141], ["O", "4c", 0.1849, 0.25, 0.4265], ["O", "4c", 0.276, 0.25, 0.5532], ["O", "4c", 0.3399, 0.25, 0.1476], ["O", "4c", 0.3789, 0.25, 0.7692], ["O", "8d", 0.1126, 0.5932, 0.1569], ["O", "8d", 0.1488, 0.057, 0.2666], ["O", "8d", 0.1739, 0.5914, 0.5011]], "relaxed_in": "r²SCAN+rVV10", "starting_structure": "a calculated one from the Materials Project"}, "ground_state": {"method": "r²SCAN+rVV10", "program": "our DFT code", "energy_above_hull_meV_per_atom": 16, "magnetic_order": "none"}, "notes_on_the_results": {"notes": ["Charges from +1 to −1 were calculated, in a supercell of 160 atoms whose images lie 10.1 Å apart. There, at one mean-value k-point, away from Γ, VASP relaxed 14 defect structures with PBEsol, and then, with r²SCAN+rVV10, the best at each charge that the defect held. A relaxation stops, often at its first step in the second functional, once it is predicted to gain under 4 meV more in the first or 8 meV in the second, and that gain is counted. One that runs out of steps may have up to 50 meV left. The size correction (after Kumagai and Oba) uses a static permittivity of 9.3 to 16.3 by axis. Of three sites it is on the one that is lowest at a charge of +1, by 1.52 and 2.71 eV in PBEsol. Its other charges were started only there, and on another site its levels may differ. Of the nine sites that O has, only three were calculated.", "Aligned by the mean electrostatic potential, HSE06's valence-band top lies 0.57 eV below r²SCAN+rVV10's, and its conduction-band bottom 0.31 eV above r²SCAN+rVV10's, whose gap is 3.82 eV with the supercell's settings. These values leave out spin–orbit coupling, which narrows the ground state's gap by 0.42 eV. Unless it is said below, a deep level stays put while those edges move, so its depth changes by that edge's shift.", "At the level (+1/0) the electron is localised on a single Bi (one with 4 O neighbours). Its energy is taken from the orbital that it fills, in the distorted cell with that orbital empty, since r²SCAN would spread it out, and moves with the conduction-band bottom from r²SCAN to HSE06. The level (0/−1) isn't settled, since if the localised electron comes out too deep, it comes out too near the conduction band. The crossing (+1/−1) doesn't depend on that, and lies 3.89 eV above the valence-band top.", "At a charge of +1, it has 3 Bi at 2.29 to 2.45 Å and 2 O at 2.72 to 2.76 Å, where O had 3 Bi at 2.09 to 2.25 Å and 2 O at 2.63 to 2.83 Å. At a charge of −1, it has 2 Bi at 2.28 Å and 2 O at 2.64 to 2.77 Å, where O had 3 Bi at 2.09 to 2.25 Å and 2 O at 2.63 to 2.83 Å (of which 1 Bi is now 2.99 Å away), and 2 Bi atoms have moved 0.8 to 1.0 Å away from the defect's site. At a charge of 0 the defect has the localised electron. 72% of its orbital is on one Bi. The Bi's 4 bonds to O, of 2.12 to 2.59 Å, change by between −0.23 and +0.46 Å. The Bi moves 0.43 Å relative to those neighbours.", "These energies put the crystal 16 meV per atom above its competing phases of other formulas, which is within the functional's error, so it is taken as level with them, which narrows the chemical potentials' range or fixes them.", "At a charge of 0 the defect can capture a hole from the valence-band top, which frees 3.50 eV. The atoms then move, by 9.2 amu^½ Å in mass-weighted distance, and give 1.54 eV to phonons, so the emission peaks at 1.96 eV. Of that relaxation, 0.19 eV is the correction for the cell's size, mostly for the ions' polarisation beyond it. The motion and its forces are only those within the cell. By the forces that set off that motion, the phonons' mean energy is 50 meV, and so the Huang–Rhys factor is 31. That makes the band 0.66 eV wide at half its height in the cold, and 0.76 eV at 300 K. The two states' parabolas cross 0.62 eV up, which is the classical barrier to capture without light. Any error in HSE06's gap passes into these energies. Stiff modes rule the phonons' mean energy, and far softer ones the atoms' motion, so that Huang–Rhys factor can't be trusted. The hole is taken from its band's edge, though by this method it first traps itself in this crystal, by 0.62 eV, which would lower the zero-phonon line by as much. In our tests in GaN, this method's emission peaks were 0.15 to 0.9 eV too low.", "By this method an electron also traps itself in the perfect crystal, by 0.66 eV, so no more than the rest of its depth binds it to the defect.", "These numbers aren't settled, and are only for information. Counted from the valence-band top, the runs put the level (0/−1) at 4.28 eV.", "F₂ and O₂ are taken as no richer than at 1000 K and 1 bar, and all else is at 0 K. With the Fermi level less than 2.14 eV above the valence-band top its energy is below zero, so it would form until it had pushed the Fermi level back.", "The remaining notes are on the crystal's structure and ground state.", "The ground state's band edges weren't searched for again with spin–orbit coupling, so its gap with that may be too wide."], "on_the_method": {"known_error": "Twenty donors' levels were 0.15 eV from measured ones on average, but the seven deeper than 0.1 eV were 0.4 off and the worst 1.4; formation energies were 0.5 eV off for Schottky and Frenkel pairs, nearly all in halides, and a like calculation of neutral oxygen vacancies was 0.8 eV off."}}, "run_times": {"this_property": ["Our DFT code, r²SCAN single point, 2 runs (80 atoms): 17 s (12 k-points) and 36 s (48 k-points) on 16 vCPUs (AMD EPYC).", "Our DFT code, r²SCAN single point with band energies, 3 runs (80 atoms, 12 k-points): from 23 s (bands at 7 k-points) to 51 s (bands at 22 k-points) on 16 vCPUs, summing to 1.7 min.", "Our DFT code, HSE06 single point with band energies (80 atoms, 9 k-points, bands at 5 k-points): 8.7 min on 32 vCPUs (AMD EPYC).", "Our DFT code, r²SCAN single point with band energies (80 atoms, 30 k-points, bands at 4 k-points): 28 s on 16 vCPUs (Intel Xeon Platinum 8375C).", "Our DFT code, r²SCAN DFPT Γ-point phonons, permittivity and Born charges with their ground state (80 atoms, 12 k-points, further k-points of its own for the field's response): 4.8 min on 16 vCPUs (AMD EPYC).", "pydefect, finite-size charge corrections, 22 runs: 3 to 21 s each on 4 vCPUs, summing to 2.1 min.", "Its runs, timed or not, include those on the perfect crystal, and any on an element, but not those behind its hull of competing phases."]}}